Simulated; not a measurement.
{"formula": "Nb3VIr4", "space_group": "P2/m", "property": "magnetic ground state among collinear orders", "method": {"name": "r²SCAN", "program": "dft", "known_error": "On metals of V to Ni other than oxides and halides in our tests, it told rightly whether a magnet has a net moment or is an antiferromagnet in 82 of 96, made strong magnets' net moments 14% too large on average, and gave moments to 13 of 22 that have no magnetic order. Its competing phases and elements may have used any of our builds. Put on one zero, their energies agreed within 0.13 meV per atom in nine of ten, but about one magnetic run in fifty ended in another state."}, "notes": ["The moments are spins alone, and a site's is that within a sphere whose radius is about 0.4 of its atom's shortest bond.", "A label such as Nb1 counts that element's sites, in the structure's order.", "The values with spin–orbit coupling rest on a further run, with no atom moved and the spins started along c. All the others leave it out.", "The polarisation is averaged over about 0.1 eV.", "Moments that are too large can reverse the polarisation's sign, as they do in iron.", "In our tests r²SCAN made most magnetic metals' net moments too large, a few by over half. A weak moment can be several times too large, and even a large one may not be real."], "caution": "Some of these results are doubtful; see the notes after them.", "values": {"magnetic_order": "ferromagnetic", "kind_of_order_is_decided_in_this_method": false, "net_moment_μB_per_formula_unit": 0.78, "magnetisation_T": 0.074, "site_moments_μB": {"Nb1": -0.12, "Nb2": -0.04, "V": 1.04, "Ir2": -0.05}, "spin_polarisation_at_fermi_level_percent": 4, "with_spin_orbit": {"sizes_of_spin_moments_μB": {"V": 1.05}, "net_spin_moment_μB_per_formula_unit": 0.78}, "without_it_on_the_same_k_points": {"sizes_of_spin_moments_μB": {"V": 1.05}, "net_spin_moment_μB_per_formula_unit": 0.76}, "list_of_orders": [{"order": "parallel spins", "energy_meV_per_magnetic_atom": 0}, {"order": "spins opposed in none of the V–V pairs at 2.84 Å, all at 4.76 Å and all at 9.33 Å", "energy_meV_per_magnetic_atom": 0.3}, {"order": "spins opposed in half of the V–V pairs at 2.84 Å, all at 4.76 Å and all at 9.33 Å", "energy_meV_per_magnetic_atom": 9.9}, {"order": "spins opposed in none of the V–V pairs at 2.84 Å, none at 4.76 Å and half at 9.33 Å", "energy_meV_per_magnetic_atom": 12.3}, {"order": "spins opposed in all of the V–V pairs at 2.84 Å, all at 4.76 Å and all at 9.33 Å (0.7 μB on V)", "energy_meV_per_magnetic_atom": 37}]}, "structure": {"cell": {"a": 4.763, "b": 2.839, "c": 9.333, "beta": 102.73}, "sites": [["Nb", "1a", 0, 0, 0], ["Nb", "2m", 0.2533, 0, 0.7471], ["V", "1g", 0.5, 0, 0.5], ["Ir", "1e", 0.5, 0.5, 0], ["Ir", "1f", 0, 0.5, 0.5], ["Ir", "2n", 0.2581, 0.5, 0.259]], "relaxed_in": "r²SCAN", "starting_structure": "a calculated one from the Alexandria database"}, "ground_state": {"method": "r²SCAN", "program": "dft", "energy_above_hull_meV_per_atom": 40}, "notes_on_the_results": {"notes": ["By their coarse meshes of k-points, the list's energies can be several meV off.", "The magnetic order is undecided, since the lowest states are too close to rank with confidence. One of them has opposed spins and no net moment, and the values are for another.", "This is the lowest state found from 12 collinear starts. The list's distances and energies, per V, are from rougher runs with fewer k-points, on the structure relaxed from parallel spins. With the two compared states relaxed and with the full k-points, the best other state lies 2.0 meV per V higher. The list leaves out further states, from +20 up."]}}